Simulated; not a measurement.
{"formula": "Sr2CdWO6", "space_group": "P2_1/c", "property": "spin–orbit splittings at the band edges", "method": {"name": "r²SCAN with spin–orbit coupling", "program": "dft", "known_error": "In our tests on 11 semiconductors with no atom heavier than tellurium, r²SCAN's split-off energies were typically 5% under the measured ones (in Carrier and Wei, arXiv:cond-mat/0403409), while its gaps are usually too narrow, and its spin splittings have had only one test against measurement (Sakano et al., arXiv:1205.3005)."}, "notes": ["The bands, and so the gap, were made self-consistent with spin–orbit coupling, with no atom moved.", "The crystal has an inversion, which with time reversal keeps every level twofold, so no band's spins are split.", "Coordinates of k are in the reciprocal axes of the conventional cell.", "The remaining notes are on the crystal's structure and ground state.", "In a wide-gap oxide of Ti, V, Nb, Ta, Mo or W, the gap in r²SCAN is typically 0 to 15% below the measured edge of absorption, by our tests.", "With spin–orbit coupling a gap in r²SCAN is usually too narrow, so it needn't be nearer the real one than the gap without."], "values": {"r²SCAN_gap_without_the_coupling_eV": 3.66, "r²SCAN_gap_with_the_coupling_eV": 3.53, "valence_top_at": "zone-boundary point k = (0.5, 0, −1)", "conduction_bottom_at": "Γ", "valence_spin_splitting_meV": 0, "valence_spin_splitting_coefficient_α_eV_Å": 0, "conduction_spin_splitting_meV": 0, "conduction_spin_splitting_coefficient_α_eV_Å": 0}, "structure": {"cell": {"a": 5.734, "b": 5.853, "c": 9.958, "beta": 125.19}, "sites": [["Sr", "4e", 0.2394, 0.0436, 0.7486], ["Cd", "2a", 0, 0, 0], ["W", "2d", 0.5, 0, 0.5], ["O", "4e", 0.1907, 0.187, 0.4609], ["O", "4e", 0.2702, 0.7314, 0.4531], ["O", "4e", 0.3536, 0.0266, 0.2718]], "relaxed_in": "r²SCAN", "starting_structure": "a calculated one from the Materials Project"}, "ground_state": {"method": "r²SCAN", "program": "dft", "energy_above_hull_meV_per_atom": 0, "magnetic_order": "none"}, "notes_on_the_results": {"notes": ["Without the coupling, neither edge is a threefold level that lies clear of the other bands, so no split-off energy is given."]}, "run_times": {"this_property": ["r²SCAN+SOC single point with band energies (20 atoms, 36 k-points, with a search for the band edges over many further k-points): 17 s on 16 vCPUs (AMD EPYC)."]}}